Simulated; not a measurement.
{"material": "amorphous Zr₆₃Ta₂₀La₁₇ oxide", "nominal_atomic_percent": {"La": 5.64, "O": 66.83, "Ta": 6.63, "Zr": 20.9}, "how_its_cells_were_made": "The learned potential PET-MAD-S 1.6 cooled 6 melts of about 98 atoms (starting temperature 3800 to 4200 K) at 83 to 92 K/ps, with its pressure corrected to DFT's, to 45% of their starting temperature, and then to 300 K in a few ps. VASP, in r²SCAN+rVV10 without spin, then relaxed each glass's atoms and volume at 0 K. Springs kept the hot anions from pairing. So fast a quench leaves more disorder than a real glass has, and the composition may really crystallise or unmix.", "cell": "Number 1 of 6. One cell's values scatter about the glass's.", "atoms_in_the_cell": {"La": 5, "O": 67, "Ta": 7, "Zr": 21}, "structure": {"method": "A learned potential's quench, last relaxed in r²SCAN+rVV10 by our DFT code.", "cubic_cell_side_angstrom": 11.057, "positions_angstrom": {"La": [[5.32, 10.59, 0.87], [10.89, 6.89, 1.53], [3.05, 2.29, 6.33], [10.79, 2.94, 3.42], [2.5, 5.67, 8.61]], "O": [[4.02, 9.01, 10.63], [9.5, 1.22, 9.8], [7.44, 9.38, 5.42], [5.11, 3.99, 10.09], [0.8, 1.14, 9.16], [3.9, 6.6, 4.77], [4.87, 9.29, 4.96], [10.0, 4.02, 11.01], [4.76, 6.62, 1.93], [2.99, 3.28, 8.64], [1.29, 2.52, 1.27], [0.43, 5.82, 4.79], [7.56, 3.45, 9.98], [2.06, 3.71, 3.52], [3.88, 6.37, 10.62], [5.01, 1.08, 2.85], [9.72, 8.6, 8.65], [6.3, 6.02, 4.63], [0.0, 0.14, 0.39], [3.03, 4.76, 6.26], [1.63, 9.77, 3.98], [0.89, 1.77, 6.21], [7.59, 10.68, 7.82], [1.38, 8.63, 1.06], [7.58, 10.47, 2.47], [6.59, 4.11, 6.98], [4.83, 3.39, 4.92], [8.78, 4.91, 4.98], [9.35, 4.65, 2.31], [4.17, 3.93, 1.63], [8.55, 2.27, 7.69], [7.31, 3.05, 3.71], [2.26, 10.36, 6.47], [9.22, 6.75, 10.79], [9.4, 7.13, 3.36], [7.18, 8.02, 8.26], [3.42, 0.58, 8.73], [4.98, 9.67, 7.94], [0.04, 0.65, 3.33], [4.15, 9.04, 2.46], [2.6, 1.35, 4.13], [9.99, 9.46, 2.14], [9.03, 9.71, 10.63], [0.21, 3.55, 9.02], [3.3, 7.9, 8.21], [4.03, 1.65, 0.27], [6.51, 6.25, 10.14], [0.87, 6.11, 10.41], [10.38, 10.88, 7.37], [9.67, 1.77, 5.17], [9.26, 7.36, 6.22], [9.42, 1.98, 1.48], [0.24, 6.03, 7.7], [6.99, 1.29, 5.64], [7.07, 7.75, 2.92], [7.18, 0.78, 0.06], [4.65, 0.68, 5.47], [6.85, 4.92, 1.52], [5.16, 5.96, 7.97], [2.78, 0.1, 1.94], [8.5, 5.51, 8.42], [2.05, 6.46, 2.38], [1.45, 9.53, 9.21], [6.59, 8.81, 10.66], [10.15, 3.89, 6.66], [5.71, 1.8, 8.54], [9.98, 9.69, 5.08]], "Ta": [[4.18, 2.2, 9.56], [6.81, 4.81, 8.81], [8.18, 8.09, 9.88], [5.11, 5.18, 0.65], [10.2, 5.77, 6.14], [2.94, 9.85, 8.12], [5.87, 1.99, 4.27]], "Zr": [[2.29, 5.55, 4.14], [7.9, 5.78, 3.32], [8.88, 0.01, 1.08], [5.03, 5.24, 6.03], [6.03, 10.47, 6.37], [0.92, 10.35, 2.03], [0.08, 2.24, 10.74], [10.36, 5.39, 9.48], [3.2, 7.77, 1.0], [5.21, 7.87, 9.19], [8.32, 3.02, 5.82], [8.96, 9.29, 6.87], [5.24, 7.71, 3.72], [3.02, 2.23, 2.22], [8.34, 3.57, 0.89], [10.75, 10.38, 9.43], [7.57, 1.21, 9.1], [10.62, 2.08, 7.7], [0.4, 11.05, 5.23], [3.49, 10.56, 3.98], [8.61, 9.03, 3.59]]}}, "density": {"method": "The volume that VASP's r²SCAN+rVV10 gave after the learned potential's quench.", "known_error": "It was 4% from the measured density (root mean square) in 45 oxide glasses and dense films.", "g_per_cm3": 6.08}, "thermal_conductivity": {"method": "Calculated by the harmonic theory of Allen and Feldman, in r²SCAN+rVV10 without spin, by our plane-wave PAW DFT code. That relaxed the cell's atoms again at its volume, to 0.003 eV/Å, and found its force constants by perturbation theory, at 500 eV and Γ. They were interpolated to 4×4×4 wavevectors, with the long-ranged forces of the Born charges. A mode's diffusivity sums its couplings to the others by the heat flux, and we gave that sum's delta function a Gaussian's standard deviation of 1.1 meV, which is four spacings of the lower half of the modes. The modes have Bose–Einstein statistics, and the structure is frozen at every temperature. Anharmonicity, the long free paths of sound waves, any electrons' heat and a film's interfaces are left out.", "known_error": "It usually reads low, and it failed its check on films. For about 55 bulk oxide glasses at room temperature, it gave a median 0.8 of the measured value, and 0.65 to 1.1 for eight in ten. About a quarter of those were measured as diffusivities, which we multiplied by our own heat capacities. For 19 oxide and nitride films the median was 0.8 too, but that range was 0.5 to 1.6, and it predicted the changes between one laboratory's films no better than assuming none. In–Zn and In–Ga–Zn oxides read 0.45 to 0.75, and no oxide of Hf or Zr could be checked. Other temperatures are nearly unchecked, and the cold values can be much lower still, as Si₃N₄'s was at 100 K.", "cautions": ["Some of these results are doubtful; see the notes after them."], "at_300_k_w_per_m_k": 0.869, "along_x_y_and_z_at_300_k_w_per_m_k": [0.911, 0.863, 0.833], "by_temperature_w_per_m_k": {"100 K": 0.435, "150 K": 0.601, "200 K": 0.722, "250 K": 0.808, "300 K": 0.869, "400 K": 0.946, "500 K": 0.988, "600 K": 1.01}, "notes_on_the_results": {"cautions": ["In this cell, some interpolated modes away from Γ are imaginary, and are left out."]}}, "dielectric_response": {"method": "Perturbation theory in r²SCAN+rVV10 by our DFT code, on a shifted 2×2×2 mesh, with the ions' part from the harmonic modes at Γ. One soft mode can dominate that part in a cell.", "known_error": "These weren't themselves checked against measurements. In 356 oxide cells both constants were a median 2% above those of a method in VASP, whose static constant erred by about 25% against measured oxides. That one was 1.6 to 1.8 times too high for five of nine films with much La or Zr, and only 0.4 to 0.6 of the four highest measured constants, those of Nb₂O₅, SrTa₂O₆, LaLuO₃ and a bismuth borate.", "electronic_dielectric_constant": 4.42, "static_dielectric_constant": 21.8, "mean_born_charges_e": {"La": 4.39, "O": -2.52, "Ta": 5.65, "Zr": 5.12}}, "run_times": ["r²SCAN+rVV10 relaxation, perturbation theory with a field and Allen–Feldman sums in our DFT code (100 atoms): 577 s on 16 vCPUs (AMD EPYC)."]}